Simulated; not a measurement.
{"formula": "SrYSe2", "space_group": "R-3m", "property": "orbital make-up of the electronic states", "method": {"name": "r²SCAN+rVV10, with Löwdin's projections of the states", "program": "our DFT code", "known_error": "In our tests on 61 crystals, our DFT code and VASP agreed within 0.05 eV on a centre and 1 point on a share nine times in ten, but another choice of orbitals often changes a share by 10 to 60% of itself, and typically moves a centre by 0.1 eV, or by 0.3 for an early metal's d and 0.7 for a metal's p."}, "notes": ["Our DFT code projects the states on free atoms' orbitals, made orthogonal by Löwdin's method, and our own script averages over energy, so counts and shares are approximate.", "A shell's centre is the mean energy of the middle 80% of its filled states, over all its element's atoms, and its marks are the means around their 10% and 90% points. Its count includes its share of the bonds, so a formally empty shell has one too.", "Energies are from the Fermi level, and states are counted down to −17 eV. A shell may have gaps between its marks, so its centre is a mean and needn't be a level. Weight in a distant band can pull a mark far out, and the centre too.", "Densities of states are of both spins, and are converged to about 5%, except beside narrow peaks and in dips. Those at the Fermi level are averaged over about 0.1 eV, so beside a steep edge they take in its tail.", "The rest of the states lies in shells that aren't named, such as most elements' outer s, or in no orbital, as between the atoms. Most metals' empty p shells aren't projected on, so their neighbours' counts and shares take in part of that weight.", "The empty d shell of Sr is projected on for the shares, and not for the counts.", "The d shells of Sr and Y are wide enough to take in part of the neighbours' states, so their weight in the filled states and at the Fermi level can be too high.", "These states are calculated without spin–orbit coupling, which would split Se 4p."], "values": {"filled_shells": {"Y 4d": {"electrons_per_atom": 2.1, "centre_eV": null, "lower_mark_eV": null, "upper_mark_eV": -0.2}, "Se 4p": {"electrons_per_atom": 5.0, "centre_eV": -4.74, "lower_mark_eV": -5.8, "upper_mark_eV": -3.9}}, "states_at_the_fermi_level_per_eV_per_atom": 0.38, "mean_states_per_eV_per_atom_in_ranges_from_the_fermi_level": {"−1.5 to 0 eV": 0.17, "−0.3 to 0 eV": 0.34, "0 to 0.3 eV": 0.39, "0 to 1.5 eV": 0.53}, "shares_at_the_fermi_level_percent": {"Y 4d": 63, "Sr 4d": 23, "Se 4p": 8, "the rest": 6}, "states_at_the_fermi_level_per_eV_per_atom_of_its_element": {"Sr 4d": 0.34, "Y 4d": 0.95, "Se 4p": 0.061}}, "structure": {"cell": {"a": 4.175, "c": 21}, "sites": [["Sr", "3a", 0, 0, 0], ["Y", "3b", 0, 0, 0.5], ["Se", "6c", 0, 0, 0.2439]], "relaxed_in": "r²SCAN+rVV10", "starting_structure": "a calculated one from the Alexandria database"}, "ground_state": {"method": "r²SCAN+rVV10", "program": "our DFT code", "energy_above_hull_meV_per_atom": 24, "magnetic_order": "none"}, "notes_on_the_results": {"notes": ["Part of Y 4d lies far down, among the s bands, which pull its lower mark down to −10.9 eV, and can pull its centre too, which comes out at −3.88 eV, so neither is given as a value.", "Within 1.5 eV of the Fermi level the density of states, per eV and atom and averaged over about 0.1 eV, is highest (0.73) at the upper end of that range. Unaveraged, it is under 0.002, as in a gap or a very light band, from about −3.17 to −1.32 eV."]}, "run_times": {"this_property": ["Our DFT code, r²SCAN+rVV10 single point with density of states, 2 runs (4 atoms, 10×10×10 k-mesh, 18×18×18 k-mesh for the density of states): 11 to 16 s each on 16 vCPUs (AMD EPYC).", "Of these, the runs added for the analysis of the shells (methods run: r²SCAN+rVV10) used 2.9 vCPU-minutes.", "Of these, the runs added for the analysis of the Fermi level (methods run: r²SCAN+rVV10) used 4.3 vCPU-minutes.", "A calculation may also rest on runs that weren't added for it."]}}